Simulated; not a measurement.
{"formula": "CsCaI3", "space_group": "Pnma", "property": "dielectric response", "method": {"name": "r²SCAN perturbation theory for the field, and r²SCAN+rVV10 finite displacements for the vibrations, at 0 K", "program": "dft", "known_error": "In our tests against measurements, in r²SCAN, electronic permittivities of main-group and closed-shell compounds were typically 4% too high (65 crystals), and static ones under 20 were 4% off (85, mostly measured at room temperature)."}, "notes": ["The indices and the reflectance, at normal incidence, hold well below the gap and above the vibrations, and the polarisability is by Clausius and Mossotti's relation. A single permittivity is a mean over directions, and the single index and the reflectance follow from the mean electronic permittivity. The principal indices are listed lowest first, and the birefringence is their spread.", "Tensors have x along a and y in the plane of a and b, and a Born tensor is that of the atom at its site's listed position, with a row for each direction of the field. An element's sites are numbered in the structure's order.", "The listed frequencies are harmonic, at Γ and transverse, with each degenerate set given once. Stability away from Γ wasn't calculated.", "The values leave out spin–orbit coupling.", "The remaining notes are on the crystal's structure and ground state.", "The gap of a halide in r²SCAN+rVV10 is typically 25 to 35% too narrow, by our tests.", "With spin–orbit coupling a gap in r²SCAN+rVV10 is usually too narrow, so it needn't be nearer the real one than the gap without."], "caution": "The crystal's structure or ground state is in some doubt; see the notes after the results.", "structure": {"cell": {"a": 8.679, "b": 12.232, "c": 8.396}, "sites": [["Cs", "4c", 0.0621, 0.25, 0.4795], ["Ca", "4a", 0, 0, 0], ["I", "4c", 0.5009, 0.25, 0.5619], ["I", "8d", 0.2012, 0.5307, 0.6986]], "relaxed_in": "r²SCAN+rVV10", "starting_structure": "a calculated one from the Materials Cloud three-dimensional crystals database, as copied in the data set Massive Atomic Diversity"}, "values": {"static_permittivity": 6.77, "electronic_permittivity": 3.34, "ionic_permittivity": 3.43, "refractive_index": 1.83, "principal_refractive_indices": [1.823, 1.826, 1.83], "birefringence": 0.007, "reflectance_below_the_gap": 0.086, "electronic_polarisability_Å3_per_formula_unit": 23.3, "static_permittivity_tensor": [[6.68, 0, 0], [0, 6.79, 0], [0, 0, 6.83]], "electronic_permittivity_tensor": [[3.33, 0, 0], [0, 3.35, 0], [0, 0, 3.32]], "born_charges_e": [{"site": "Cs", "mean": 1.29, "tensor": [[1.26, 0, 0.06], [0, 1.33, 0], [0.06, 0, 1.28]]}, {"site": "Ca", "mean": 2.48, "tensor": [[2.51, 0.01, -0.1], [0.04, 2.5, -0.08], [0.1, 0.13, 2.42]]}, {"site": "I1", "mean": -1.26, "tensor": [[-0.83, 0, -0.05], [0, -2.04, 0], [-0.02, 0, -0.91]]}, {"site": "I2", "mean": -1.26, "tensor": [[-1.47, 0.03, 0.56], [0.02, -0.9, -0.03], [0.56, -0.04, -1.4]]}], "infrared_active_frequencies_cm-1": [29, 33, 35, 40, 43, 45, 46, 50, 51, 54, 57, 58, 59, 66, 68, 69, 167, 167, 169, 170, 182, 184, 185, 185, 187], "permittivity_that_each_adds": [0.02, 0.12, 0.09, 0.0, 0.25, 0.06, 0.01, 0.05, 0.01, 0.03, 0.21, 0.07, 0.09, 0.47, 0.35, 0.22, 0.41, 0.39, 0.47, 0.06, 0.0, 0.02, 0.0, 0.03, 0.0], "other_optical_frequencies_cm-1": [25, 27, 28, 29, 31, 33, 35, 39, 42, 42, 42, 45, 48, 52, 52, 53, 60, 60, 64, 65, 68, 68, 72, 92, 92, 93, 110, 114, 119, 167, 169, 187], "highest_polar_longitudinal_frequency_cm-1": 204}, "ground_state": {"method": "r²SCAN+rVV10", "program": "dft", "energy_above_hull_meV_per_atom": 15, "magnetic_order": "none"}, "notes_on_the_results": {"notes": ["Of the 3.43 that the ions add to the mean permittivity, 0.47 comes from the vibration at 169 cm⁻¹ (kinetic energy 74% Ca and 26% I), 0.47 from that at 66 cm⁻¹ (65% I and 29% Cs) and 0.41 from that at 167 cm⁻¹ (74% Ca and 26% I). The lowest vibration that adds 0.1 or more is at 33 cm⁻¹ (60% Cs and 39% I), and adds 0.12. The polar vibrations' mean frequency, weighted by what each adds and taken over inverse squares, is 66 cm⁻¹.", "The lowest optical vibration's kinetic energy is 51% Cs and 49% I, and the highest one's 99% Ca.", "The structure's symmetry forbids piezoelectricity.", "The remaining notes are on the crystal's structure and ground state.", "The crystal lies 15 meV per atom above another structure of this formula, one from the Materials Project in space group Pnma too but with its atoms arranged differently.", "The ground state's band edges weren't searched for again with spin–orbit coupling, so its gap with that may be too wide."]}, "run_times": {"this_property": ["r²SCAN+rVV10 finite-difference Γ-point phonons with their ground state (20 atoms, 18 k-points): 5.4 min on 16 vCPUs (Intel Xeon).", "r²SCAN DFPT permittivity and Born charges with their ground state (20 atoms, 18 k-points, further k-points of its own for the field's response): 35 s on 16 vCPUs (AMD EPYC).", "Together these used 96 vCPU-minutes."]}}